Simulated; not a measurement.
{"series": "C on Al in GaAlAs₂", "what_changes": "the dopant's concentration, and with it the shape of its ordered array", "about": "These values are gathered from the members' own records, and the series may have further members that aren't given here. A pair of members is compared in the methods that have both. The methods disagree on it if two put it in opposite orders, each by more than any stated margin, and it's otherwise too close to tell if one is within that margin. Signs are counted likewise. A percentage is null where the mean size is within the margin. Agreement between methods doesn't show that they're right.", "quantities": [{"quantity": "free electrons for each dopant, with holes negative", "methods_and_checks": ["Plane-wave PAW calculations in VASP 6.6.1 (our patched build) of ordered supercells with the undoped lattice, on r²SCAN's structures (with rVV10 in a layered host), with no spin–orbit coupling. Our own script unfolds their bands onto the host's."], "members": [{"member": "3.12% of the Al sites (3.4×10²⁰ cm⁻³)", "note": "In TASK and LAK it has a moment. In LAK other states lie between the host's edges, so the cell's own gap is narrower.", "r²SCAN": 0.0, "TASK": 0.0, "LAK": 0.0}, {"member": "6.25% of the Al sites (6.8×10²⁰ cm⁻³)", "note": "In r²SCAN, TASK and LAK it has a moment. In TASK and LAK other states lie between the host's edges, so the cell's own gap is narrower.", "r²SCAN": 0.0, "TASK": 0.0, "LAK": 0.0}, {"member": "12.5% of the Al sites (1.4×10²¹ cm⁻³)", "note": "In TASK and LAK it has a moment. ", "HSE06": 0.0, "r²SCAN": 0.0, "TASK": 0.0, "LAK": 0.0}], "agreement": {"margin": 0.15, "all methods": {"on_each_member's_sign": {"agree": 0, "disagree": 0, "too_close_to_tell": 3}, "on_each_pair's_order": {"agree": 0, "disagree": 0, "too_close_to_tell": 3}}, "TASK against r²SCAN": {"on_each_member's_sign": {"agree": 0, "disagree": 0, "too_close_to_tell": 3}, "on_each_pair's_order": {"agree": 0, "disagree": 0, "too_close_to_tell": 3}, "mean_difference": 0.0, "mean_absolute_difference_as_percent_of_the_mean_size": null, "mean_absolute_difference_in_changes_between_members_as_percent_of_their_mean_size": null}, "LAK against r²SCAN": {"on_each_member's_sign": {"agree": 0, "disagree": 0, "too_close_to_tell": 3}, "on_each_pair's_order": {"agree": 0, "disagree": 0, "too_close_to_tell": 3}, "mean_difference": 0.0, "mean_absolute_difference_as_percent_of_the_mean_size": null, "mean_absolute_difference_in_changes_between_members_as_percent_of_their_mean_size": null}}}, {"quantity": "the gap between the cell's own filled and empty bands, at the undoped lattice, in eV", "methods_and_checks": ["Plane-wave PAW calculations in VASP 6.6.1 (our patched build) of ordered supercells with the undoped lattice, on r²SCAN's structures (with rVV10 in a layered host), with no spin–orbit coupling. Our own script unfolds their bands onto the host's. It's over the k-points that were run, and counts the dopant's own bands. It's negative where they overlap, and isn't given where the carriers are clearly free or a band is partly filled. "], "members": [{"member": "3.12% of the Al sites (3.4×10²⁰ cm⁻³)", "note": "In TASK and LAK it has a moment. In LAK other states lie between the host's edges, so the cell's own gap is narrower.", "LAK": -0.149}, {"member": "6.25% of the Al sites (6.8×10²⁰ cm⁻³)", "note": "In r²SCAN, TASK and LAK it has a moment. In TASK and LAK other states lie between the host's edges, so the cell's own gap is narrower.", "TASK": -0.029, "LAK": -0.064}, {"member": "12.5% of the Al sites (1.4×10²¹ cm⁻³)", "note": "In TASK and LAK it has a moment. "}]}, {"quantity": "the change in the gap between the host's band edges, at the undoped lattice, in eV", "methods_and_checks": ["Plane-wave PAW calculations in VASP 6.6.1 (our patched build) of ordered supercells with the undoped lattice, on r²SCAN's structures (with rVV10 in a layered host), with no spin–orbit coupling. Our own script unfolds their bands onto the host's. None of these functionals has the carriers' dynamical screening, which narrows a real doped crystal's gap, and only the hybrid has part of their exchange. The gap's narrowing by carriers missed our check: for Si in β-Ga₂O₃ and Zn in GaAs, HSE06 gave only about 12% of that inferred from measurements, and the meta-GGAs about 5%. For 11 isovalent dopants in tetrahedral hosts and In₂O₃, HSE06's change of gap, with the lattice free, always had the measured sign, and a median error of 0.02 eV, or 18% (15 to 34% in the meta-GGAs). It missed our check on the differences between one host's dopants. The array's shape matters. For 147 dopants in two shapes of cell, scaled to one concentration, r²SCAN's change of gap differed by a median of 0.012 eV (28% of it), and for one in ten by over 0.04 eV, or more than its own size. The edges are the host's own, at Γ and at R, and each is the mean of any states that the dopant splits, at one k-point of the cell. Its own states, a split-off one or another valley may lie further into the gap."], "members": [{"member": "3.12% of the Al sites (3.4×10²⁰ cm⁻³)", "note": "In TASK and LAK it has a moment. In LAK other states lie between the host's edges, so the cell's own gap is narrower.", "r²SCAN": -0.043, "TASK": -0.054, "LAK": -0.05}, {"member": "6.25% of the Al sites (6.8×10²⁰ cm⁻³)", "note": "In r²SCAN, TASK and LAK it has a moment. In TASK and LAK other states lie between the host's edges, so the cell's own gap is narrower.", "r²SCAN": -0.06, "TASK": -0.082, "LAK": -0.068}, {"member": "12.5% of the Al sites (1.4×10²¹ cm⁻³)", "note": "In TASK and LAK it has a moment. ", "HSE06": -0.113, "r²SCAN": -0.108, "TASK": -0.148, "LAK": -0.124}], "agreement": {"margin": 0.01, "all methods": {"on_each_member's_sign": {"agree": 3, "disagree": 0}, "on_each_pair's_order": {"agree": 3, "disagree": 0}}, "TASK against r²SCAN": {"on_each_member's_sign": {"agree": 3, "disagree": 0}, "on_each_pair's_order": {"agree": 3, "disagree": 0}, "mean_difference": -0.0243, "mean_absolute_difference_as_percent_of_the_mean_size": 34.6, "mean_absolute_difference_in_changes_between_members_as_percent_of_their_mean_size": 44.6}, "LAK against r²SCAN": {"on_each_member's_sign": {"agree": 3, "disagree": 0}, "on_each_pair's_order": {"agree": 3, "disagree": 0}, "mean_difference": -0.0103, "mean_absolute_difference_as_percent_of_the_mean_size": 14.7, "mean_absolute_difference_in_changes_between_members_as_percent_of_their_mean_size": 13.8}}}, {"quantity": "the change in the gap once the lattice is free, in eV", "methods_and_checks": ["Plane-wave PAW calculations in VASP 6.6.1 (our patched build) of ordered supercells with the undoped lattice, on r²SCAN's structures (with rVV10 in a layered host), with no spin–orbit coupling. Our own script unfolds their bands onto the host's. None of these functionals has the carriers' dynamical screening, which narrows a real doped crystal's gap, and only the hybrid has part of their exchange. The gap's narrowing by carriers missed our check: for Si in β-Ga₂O₃ and Zn in GaAs, HSE06 gave only about 12% of that inferred from measurements, and the meta-GGAs about 5%. For 11 isovalent dopants in tetrahedral hosts and In₂O₃, HSE06's change of gap, with the lattice free, always had the measured sign, and a median error of 0.02 eV, or 18% (15 to 34% in the meta-GGAs). It missed our check on the differences between one host's dopants. The array's shape matters. For 147 dopants in two shapes of cell, scaled to one concentration, r²SCAN's change of gap differed by a median of 0.012 eV (28% of it), and for one in ten by over 0.04 eV, or more than its own size. The edges are the host's own, at Γ and at R, and each is the mean of any states that the dopant splits, at one k-point of the cell. Its own states, a split-off one or another valley may lie further into the gap. To that is added the undoped host's change of gap, in r²SCAN, under the strain that would free the doped cell."], "members": [{"member": "3.12% of the Al sites (3.4×10²⁰ cm⁻³)", "note": "In TASK and LAK it has a moment. In LAK other states lie between the host's edges, so the cell's own gap is narrower.", "r²SCAN": -0.022, "TASK": -0.033, "LAK": -0.029}, {"member": "6.25% of the Al sites (6.8×10²⁰ cm⁻³)", "note": "In r²SCAN, TASK and LAK it has a moment. In TASK and LAK other states lie between the host's edges, so the cell's own gap is narrower.", "r²SCAN": -0.017, "TASK": -0.039, "LAK": -0.025}, {"member": "12.5% of the Al sites (1.4×10²¹ cm⁻³)", "note": "In TASK and LAK it has a moment. ", "HSE06": -0.029, "r²SCAN": -0.024, "TASK": -0.064, "LAK": -0.04}], "agreement": {"margin": 0.01, "all methods": {"on_each_member's_sign": {"agree": 3, "disagree": 0}, "on_each_pair's_order": {"agree": 0, "disagree": 0, "too_close_to_tell": 3}}, "TASK against r²SCAN": {"on_each_member's_sign": {"agree": 3, "disagree": 0}, "on_each_pair's_order": {"agree": 0, "disagree": 0, "too_close_to_tell": 3}, "mean_difference": -0.0243, "mean_absolute_difference_as_percent_of_the_mean_size": 115.9, "mean_absolute_difference_in_changes_between_members_as_percent_of_their_mean_size": null}, "LAK against r²SCAN": {"on_each_member's_sign": {"agree": 3, "disagree": 0}, "on_each_pair's_order": {"agree": 0, "disagree": 0, "too_close_to_tell": 3}, "mean_difference": -0.0103, "mean_absolute_difference_as_percent_of_the_mean_size": 49.2, "mean_absolute_difference_in_changes_between_members_as_percent_of_their_mean_size": null}}}, {"quantity": "the lattice's mean linear strain over the dopants' density, in Å³", "methods_and_checks": ["r²SCAN in VASP 6.6.1 (our patched build): the stress of an ordered supercell, relaxed at the undoped lattice, over the host's stiffness. Against measured lattices, for 17 dopants in Si, Ge, diamond, GaAs, GaSb and two oxides, the median error in the strain over the dopants' density was 0.25 Å³, or 9%, with every sign right, which passed our check. In those oxides, Nb's in SrTiO₃ was 1% too large, and Sn's in In₂O₃ 37% too small. It has no layered host."], "members": [{"member": "3.12% of the Al sites (3.4×10²⁰ cm⁻³)", "note": "In TASK and LAK it has a moment. In LAK other states lie between the host's edges, so the cell's own gap is narrower.", "r²SCAN": -6.39}, {"member": "6.25% of the Al sites (6.8×10²⁰ cm⁻³)", "note": "In r²SCAN, TASK and LAK it has a moment. In TASK and LAK other states lie between the host's edges, so the cell's own gap is narrower.", "r²SCAN": -6.44}, {"member": "12.5% of the Al sites (1.4×10²¹ cm⁻³)", "note": "In TASK and LAK it has a moment. ", "r²SCAN": -6.38}]}]}